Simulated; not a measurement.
{"formula": "Sr3GaSn2", "space_group": "Pnma", "property": "relaxed structure and formation energy", "method": {"name": "r²SCAN", "program": "dft", "known_error": "On alloys and other crystals with few anions or none in our tests, it missed measured formation enthalpies by 0.05 eV per atom and volumes by 1.5% on average. Its competing phases and elements may have used any of our builds. Put on one zero, their energies agreed within 0.13 meV per atom in nine of ten, but about one magnetic run in fifty ended in another state."}, "notes": ["A learned potential took the relaxation's first steps, and DFT finished it. No distortion of lower symmetry was looked for, except any that an order of spins or orbitals brings, so the crystal may be unstable against one.", "The values with spin–orbit coupling rest on a further run, with no atom moved. All the others leave it out.", "The hull is built from a list of measured and predicted phases of these elements, in the same method. Most of those were relaxed by a learned potential and then loosely by DFT, which in a few left the potential's cell as it was.", "The states at the Fermi level are averaged over about 0.1 eV.", "A label such as Sr1 counts that element's sites, in the structure's order.", "The formation energy is relative to fcc Sr (ferromagnetic in r²SCAN, unlike the real metal; the moments lower that metal by about 8 meV per Sr atom), α-Ga and grey Sn.", "Our list of phases has no other structure of this formula, so none was compared.", "r²SCAN puts grey tin, the reference for Sn, about 0.1 eV per atom too far below white tin, the metal (against the real difference in Mehl et al., arXiv:2010.07168). So a metal's formation energy can be about 0.1 eV too high for each Sn atom, as our fit to measured intermetallics also finds, with a wide scatter. That changes its energy above the hull only where elemental Sn is a competing phase."], "structure": {"cell": {"a": 13.159, "b": 4.554, "c": 13.644}, "sites": [["Sr", "4c", 0.0648, 0.25, 0.1204], ["Sr", "4c", 0.2016, 0.25, 0.7927], ["Sr", "4c", 0.3802, 0.25, 0.0502], ["Ga", "4c", 0.145, 0.25, 0.3456], ["Sn", "4c", 0.3035, 0.25, 0.4841], ["Sn", "4c", 0.4725, 0.25, 0.8185]], "relaxed_in": "r²SCAN", "before_relaxation": {"source": "a calculated one from the Alexandria database", "space_group": "Pnma", "cell": {"a": 13.203, "b": 4.625, "c": 13.536}, "sites": [["Sr", "4c", 0.0636, 0.25, 0.1191], ["Sr", "4c", 0.2029, 0.25, 0.7952], ["Sr", "4c", 0.3794, 0.25, 0.0519], ["Ga", "4c", 0.1431, 0.25, 0.3481], ["Sn", "4c", 0.3032, 0.25, 0.4876], ["Sn", "4c", 0.4737, 0.25, 0.8165]]}}, "values": {"formation_energy_eV_per_atom": -0.677, "energy_above_hull_meV_per_atom": 61, "cohesive_energy_eV_per_atom": 3.13, "band_gap_eV": 0.0, "states_at_fermi_level_per_eV_per_atom": 0.52, "unenhanced_sommerfeld_coefficient_mJ_per_K2_per_mol_of_atoms": 1.21, "density_g_per_cm3": 4.63, "volume_Å3_per_atom": 34.07, "magnetic_order": "none", "formation_energy_with_spin_orbit_eV_per_atom": -0.68, "band_gap_with_spin_orbit_eV": 0.0, "states_at_fermi_level_with_spin_orbit_per_eV_per_atom": 0.52, "dimensions_of_bonding": 3, "is_polar": false, "nearest_neighbours_Å": {"Ga–Sn": 2.78, "Sr–Ga": 3.13, "Sr–Sn": 3.38}, "neighbours": {"Sr1": "1 Ga at 3.25 Å, 5 Sn (2 at 3.41, 2 at 3.57 and 1 at 3.72 Å) and 5 Sr (1 at 4.26, 2 at 4.34 and 2 at 4.35 Å)", "Sr2": "2 Ga at 3.13 Å, 4 Sn (1 at 3.38, 2 at 3.46 and 1 at 3.58 Å) and 5 Sr (2 at 4.16, 1 at 4.23 and 2 at 4.34 Å)", "Sr3": "5 Sn (1 at 3.39, 2 at 3.44 and 2 at 3.49 Å), 3 Ga (2 at 3.62 and 1 at 3.76 Å) and 6 Sr at 4.12 to 4.26 Å", "Ga": "3 Sn (2 at 2.78 and 1 at 2.81 Å) and 6 Sr at 3.13 to 3.76 Å", "Sn1": "1 Ga at 2.81 Å and 7 Sr at 3.41 to 3.72 Å [1 more Sr at 4.42 Å]", "Sn2": "2 Ga at 2.78 Å (110° apart) and 7 Sr at 3.38 to 3.58 Å"}, "lowest_mixture_of_other_formulas": [{"formula": "Sr3Ga2Sn2", "space_group": "Immm", "share_of_atoms": 0.583, "formation_energy_eV_per_atom": -0.716, "structure_is_by_analogy": true}, {"formula": "Sr2Sn", "space_group": "Pnma", "share_of_atoms": 0.25, "formation_energy_eV_per_atom": -0.753, "structure_is_from": "the Materials Project"}, {"formula": "SrSn", "space_group": "Cmcm", "share_of_atoms": 0.167, "formation_energy_eV_per_atom": -0.795, "structure_is_from": "the Materials Project"}], "energy_above_that_mixture_meV_per_atom": 61}, "notes_on_the_results": {"notes": ["No moments survive from a start with parallel spins. The first, coarse run had moments, which died in the relaxation."]}, "run_times": {"relaxation_and_ground_state": ["The learned potential PET-MAD, first guess at the structure, which DFT may not use (24 atoms): 17 s on 4 vCPUs (AMD EPYC).", "r²SCAN single point, 2 runs (24 atoms): 46 s (40 k-points, light settings) and 1.8 min (12 k-points, spin-polarised) on 4 vCPUs (Intel Xeon).", "r²SCAN single point, 2 runs (24 atoms): 26 s (40 k-points, spin-polarised, light settings) and 51 s (108 k-points) on 16 vCPUs (Intel Xeon).", "r²SCAN relaxation (24 atoms, 48 k-points, spin-polarised, 10 steps): 5.7 min on 16 vCPUs (Intel Xeon).", "r²SCAN single point with band energies (24 atoms, 81 k-points, bands at 87 k-points): 93 s on 16 vCPUs (Intel Xeon).", "r²SCAN single point with density of states (24 atoms, 32 k-points, 256-point k-mesh for the density of states): 53 s on 16 vCPUs (Intel Xeon).", "r²SCAN+SOC single point with density of states (24 atoms, 32 k-points, 256-point k-mesh for the density of states): 2.2 min on 16 vCPUs (Intel Xeon).", "Together these used 3.3 vCPU-hours."]}}